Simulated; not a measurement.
{"step": "CHNH2* → CNH2* + H*", "face": "NiSi(111)", "about": "Part of a network of reactions for the thermal atomic layer deposition of NiSi on itself. The slab was cut from the crystal at rev-vdW-DF2's lattice (a = 5.156, b = 3.364, c = 5.600 Å), and is 8.2 Å thick, with its lowest 57% of atoms held and Ni and Si outermost. In rev-vdW-DF2 it had the lowest surface energy, by only 1 to 3%, of 39 endings of 9 low-index faces that aren't polar, each in its smallest cell, at chemical potentials midway between those of the film's equilibria with its two neighbouring solids. In rev-vdW-DF2's tests of this slab with Cl, CO and an adatom, a finer k-mesh than the energies' moved an energy of adsorption by up to 0.01 eV (0.8%), a wider cell (where the site was the same) by 0.009 eV (0.7%), and more held layers by 0.03 eV (2.3%), where the percentages are of those energies' mean size.", "method": "Plane-wave PAW DFT in our DFT code. rev-vdW-DF2 made the structures and vibrations, from starts that learned potentials proposed, and r²SCAN+rVV10, optB88-vdW and RPBE are single points on those structures. optB88-vdW is close kin to rev-vdW-DF2, so their agreement shows little, and RPBE has no dispersion, so it binds large fragments too weakly. A star marks what is adsorbed. Each fragment is alone in its cell on a clean face, where a film that grows is crowded and rough. Energies are electronic, with no zero-point energy unless they say so. The slab is Ni42Si48, with its lowest 51 atoms held, in a cell of 1.16 nm² by 25 Å, with a dipole correction. Its k-mesh is 2×2 shifted for structures and 3×3 shifted for energies, which are extrapolated from a Gaussian smearing of 0.2 eV. Each energy had a search for lower electronic states. rev-vdW-DF2's also tested for a magnet, and the other methods have spin only where it found one. Wavenumbers are with the slab held still, so by the reduced mass the stretch of a bond to one of its atoms is too low, by up to about half where that atom is much the lighter. Reactants and products are each at their lowest found, and apart, from runs that aren't among those timed here. Atoms count as bonded within 1.22 times the sum of their covalent radii plus 0.1 Å, and hollows of different stacking aren't told apart.", "search": "The learned potential PET-MAD began 18 scans and 40 guesses with the bonds half made, and refined the lowest, which it also tried at 24 other places. Another learned potential climbed from 32 copies of the lowest tops. DFT tried 2 of the lowest paths, and a lower one may exist. Moves between sites and conformers are taken to be faster than the step. One calculator jumped between all these structures, which is the likely cause of any warning on its trajectory's energy.", "known_errors": ["Against 15 barriers of small molecules on Ru, Rh, Ir and NiAl, derived from measurements (three are those of functionals that match molecular beams, one of them RPBE), the mean absolute error was 0.41 eV (46% of the mean size) in rev-vdW-DF2, 0.50 (55%) in r²SCAN+rVV10, 0.35 (39%) in optB88-vdW and 0.16 (18%) in RPBE. On average rev-vdW-DF2 put the 7 from the gas 0.56 eV (77%) too low, the 5 splittings on the surface 0.29 eV (31%) too low and the 3 recombinations 0.28 eV (22%) too high. In rev-vdW-DF2, 29 differences between them of over 0.2 eV (0.87 on average) were 58% off, and 86% had the right sign. So rev-vdW-DF2 missed our pass mark (0.2 eV and 25%, with differences under 50% off and 85% right in sign). RPBE met it. Trends between faces are barely tested. No measured case had a halogen, a precursor or a large ligand, or was on Mo or a silicide.", "A random 162 steps were searched again on PET-MAD alone, about three times as hard and from another seed. In rev-vdW-DF2 its top was over 0.1 eV lower (about 14% of a typical barrier) in 24, and that much higher in 11. Only 10 of the lower ones were converged saddles that lead to the products, and those were at most 0.5 eV lower.", "As a test of the program alone, VASP made r²SCAN+rVV10 single points on the same structures for 1099 steps of smaller fragments without spin. Its barriers differed from our DFT code's by a mean 0.004 eV (0.6% of their mean size), and by at most 0.03."], "outcome": "The top is a saddle that was converged on DFT's forces, with a negative curvature along its mode. DFT relaxations from its two sides gave the structures before and after it. Those could stop at 0.05 eV/Å, so either may be a shelf and no true minimum.", "top_above_the_reactants_eV": {"rev-vdW-DF2": 1.33, "r²SCAN+rVV10": 1.48, "optB88-vdW": 1.31, "RPBE": 1.23, "range": "0.25 eV, 19% of their mean size (0.17 eV without RPBE)"}, "reaction_energy_eV": {"rev-vdW-DF2": 0.32, "r²SCAN+rVV10": 0.26, "optB88-vdW": 0.32, "RPBE": 0.42, "range": "0.16 eV, 48% of their mean size (0.06 eV without RPBE)", "signs": "agree"}, "rates": {"about": "By transition-state theory, at kT/h over the highest in free energy of the top and the two sides, with no tunnelling, diffusion or count of equivalent paths. Where two fragments meet, a constant is per site, and is to be multiplied by both coverages. The adsorbate's atoms vibrate harmonically on a rigid slab, with imaginary modes and those under 50 cm⁻¹ raised to that, which understates the entropy of what is loosely bound.", "°C": [200, 300, 400], "forward": {"rev-vdW-DF2_zero_point_change_to_the_top_eV": -0.21, "rev-vdW-DF2_prefactor_over_the_top_at_300_°C_per_s": "4.7e+13", "log10_rate_constant_per_s": {"rev-vdW-DF2": [1.6, 3.8, 5.4], "r²SCAN+rVV10": [0.0, 2.5, 4.3], "optB88-vdW": [1.7, 3.9, 5.5], "RPBE": [2.6, 4.7, 6.1], "range": [2.6, 2.2, 1.8], "range_without_RPBE": [1.7, 1.4, 1.2]}}, "backward": {"rev-vdW-DF2_zero_point_change_to_the_top_eV": -0.1, "rev-vdW-DF2_prefactor_over_the_top_at_300_°C_per_s": "4.0e+13", "log10_rate_constant_per_s": {"rev-vdW-DF2": [3.8, 5.6, 6.9], "r²SCAN+rVV10": [1.6, 3.7, 5.3], "optB88-vdW": [4.0, 5.7, 7.0], "RPBE": [5.9, 7.3, 8.3], "range": [4.3, 3.6, 3.0], "range_without_RPBE": [2.4, 2.0, 1.7]}}}, "in_rev-vdW-DF2": {"apart": {"CHNH2*": "C to 2 Si; N to 1 Si", "CNH2*": "C to 1 Ni and 2 Si; N to 1 Si", "H*": "H to 1 Si"}, "along_the_path": {"before": {"eV_against_the_top_on_the_structures_mesh": -1.12, "parting_C1–H2_Å": 1.1, "bonded": "C to 2 Si; N to 1 Si"}, "top": {"eV_against_the_top_on_the_structures_mesh": 0.0, "parting_C1–H2_Å": 1.62, "bonded": "C to 2 Si; H to 1 Si"}, "after": {"eV_against_the_top_on_the_structures_mesh": -0.72, "parting_C1–H2_Å": 3.08, "bonded": "C to 2 Si; H to 1 Si"}}, "at_the_top": {"bonds_to_the_slab_Å": {"C1–Si(s)": [1.92, 1.95], "H2–Si(s)": [1.67]}, "own_bonds_Å": {"C1–N3": 1.34, "N3–H4": 1.02, "N3–H5": 1.02}, "bader_charge_e": -1.35, "bader_charges_e": {"C1": -0.67, "H2": -0.35, "N3": -1.12, "H4": 0.4, "H5": 0.4}, "work_function_eV": {"clean": 4.92, "with_it": 4.15}, "largest_move_of_a_slab_atom_Å": 0.24, "wavenumbers_cm-1": "949i 134 167 355 372 456 481 526 710 1128 1301 1373 1587 3400 3511", "structure_Å": "C1 0.00 0.00 1.06; H2 1.26 1.02 1.16; N3 -0.48 -0.29 2.28; H4 -0.10 -1.05 2.83; H5 -1.23 0.26 2.70; Si(s) -0.87 1.03 -0.30; Si(s) 0.89 -1.18 -0.21; Si(s) 2.28 1.58 -0.03"}}, "run_times": ["a search for a fragment's poses with the learned potential PET-MAD (95 atoms): 216 s on 16 vCPUs (AMD EPYC).", "a search for a step's saddles with the learned potential PET-MAD (95 atoms): 922 s on 16 vCPUs (AMD EPYC).", "rev-vdW-DF2 search for a saddle and its ends in our DFT code, with the learned potential PET-MAD choosing the steps (95 atoms): 823 s on 16 vCPUs (AMD EPYC).", "rev-vdW-DF2 relaxation of a slab in our DFT code (90 atoms): 40 s on 16 vCPUs (AMD EPYC).", "rev-vdW-DF2 single point on a slab in our DFT code, with a search for lower electronic states, 3 runs (90 to 95 atoms): 27 to 383 s each on 16 vCPUs (AMD EPYC).", "r²SCAN+rVV10 single point on a slab in our DFT code, with a search for lower electronic states, 2 runs (90 to 95 atoms): 126 to 195 s each on 16 vCPUs (AMD EPYC).", "optB88-vdW single point on a slab in our DFT code, with a search for lower electronic states, 2 runs (90 to 95 atoms): 44 to 79 s each on 16 vCPUs (AMD EPYC).", "RPBE single point on a slab in our DFT code, with a search for lower electronic states, 2 runs (90 to 95 atoms): 29 to 53 s each on 16 vCPUs (AMD EPYC).", "searches for saddles and their ends with a learned potential, and not DFT (95 atoms): 22 s on one shared H100.", "rev-vdW-DF2 force constants of an adsorbate by finite differences in our DFT code (95 atoms): 683 s on 16 vCPUs (AMD EPYC)."]}